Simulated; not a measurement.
{"material": "amorphous SiO₂/largely crystalline HfO₂ with an oxide layer of 75% Be and 25% Ca", "family": "dipole layers between amorphous silica and largely crystalline hafnia", "design": {"dopant": "Be", "codopant": "Ca", "share": 25}, "added_cations_1e14_per_cm2": {"Be": 5.44, "Ca": 1.81}, "method": "Learned potentials made this structure. NEP89 quenched the two films, and PET-MAD relaxed them, and then, with every mass set to 25 u, melted the middle of the stack at 5000 K, held it at 3200 K for 4.5 ps, cooled it to 1400 K in 9 ps and then to 100 K, and relaxed it. r²SCAN at 500 eV (PAW, Γ point, dipole correction) then relaxed it for up to 12 steps, towards 0.12 eV/Å. Atoms tagged 0 stayed where the potentials put them, and those tagged 2 moved as one body. The undoped stacks' and crystalline oxides' values were calculated beforehand in the DFT code, with the same PAW files. A threshold shift is the vacuum step of a blank, which is the same stack with a layer of HfO₂, less this stack's.", "check_against_measurements": "This method missed its check: for six elements, differences between mean shifts were 0.32 V off, where 0.25 was allowed and predicting no change gives 0.44. That supports a large change's direction, and not its size. The other quantities are unchecked. No measured shift was compared for Be. No measured shift was compared for Ca.", "limits": "There is no silicon channel, gate metal or fixed charge, and the layer was put at the interface by hand. The potentials have no explicit long-range electrostatics. PET-MAD's energies favour large dipoles more than r²SCAN's do, so it probably exaggerates differences between layers. The slab's free faces can set its gap. The melt's height is fixed by an assumed volume for each oxide, which the added thickness mostly repeats.", "note": "This is one small glass. Its step scatters from glass to glass by 0.6 to 1.2 V, depending on the layer, so only the mean of many is a prediction. A state's shares are as the DFT code divides it among the atoms, and another division would give other shares.", "zero_of_the_shifts": "The blank only adds HfO₂ to HfO₂, which should shift nothing, yet its vacuum step lies 0.26 ± 0.05 V from that of the stack with no layer, for an unknown cause. So the zero of these shifts is unsure by about that much, and those from the blank were mostly more negative than the measured ones. This layer's mean shift is negative from the blank and positive from the stack with no layer, so the calculation doesn't show which way it moves a threshold.", "threshold_shift_of_all_cells_V": {"mean": -0.222, "standard_error": 0.069, "cells": 128, "mean_from_the_stack_with_no_layer": 0.042}, "r2SCAN": {"vacuum_step_hafnia_less_silica_eV": -0.841, "slab_gap_eV": 4.512, "highest_filled_state_shares": {"Si": 0.0, "O": 0.95, "Hf": 0.04, "Ca": 0.0, "Be": 0.0}, "lowest_empty_state_shares": {"Si": 0.0, "O": 0.4, "Hf": 0.6, "Ca": 0.0, "Be": 0.0}, "threshold_shift_V": -1.181, "largest_force_left_eV_per_angstrom": 0.065, "dopants": {"Be": {"effective_coordination_number": 3.31, "oxygen_bond_angstrom": 1.579, "share_of_its_oxygens_on_Si": 0.53, "share_of_its_oxygens_on_Hf": 0.59}, "Ca": {"effective_coordination_number": 5.41, "oxygen_bond_angstrom": 2.411, "share_of_its_oxygens_on_Si": 0.78, "share_of_its_oxygens_on_Hf": 0.78}}, "Si_O_Si_bridges": 39, "oxygens_on_one_Si": 18, "O_O_bonds": 0}, "structure_from_the_learned_potentials": {"cell_angstrom": [10.5, 10.5, 28.0], "elements": "Si O Si O Si O Si Si O O O Si O Si O O O Si O O O O Si O Si O O O O Si O O O O O O Si Si Si Si Si O O O O O Si O O O O O O O O O Si O O O Si Si O O O Si O Si O O Si Si O O Hf Hf O O Hf O Hf O O O O Hf Hf O Hf O Hf O O Hf O O O O O Hf O Hf O O O O Hf O O O O Hf O O Hf O O Hf Hf O O Hf O Hf Hf O Hf O O O Hf O O O Hf O O O O O O Hf Hf O O Ca O O Ca O O O Be O Be Be O Be Be Be", "tags": "0101000011111101111111011001100100101110100001111000001000010100110100101212211221211221122211122111212111112212111122111222121212212212221212221111111111111111", "positions_angstrom": [[3.743, 9.258, 7.385], [4.953, 3.126, 11.175], [0.996, 9.025, 6.543], [2.091, 5.124, 12.005], [5.669, 6.847, 7.551], [3.729, 0.395, 7.598], [1.188, 6.043, 6.224], [9.689, 3.949, 5.993], [5.581, 8.187, 12.551], [10.287, 6.962, 17.216], [9.715, 3.586, 12.98], [8.728, 1.222, 9.432], [1.675, 8.059, 13.378], [2.012, 5.349, 10.417], [6.398, 7.084, 8.976], [5.067, 5.713, 12.969], [5.384, 3.178, 13.791], [7.217, 5.941, 15.253], [0.582, 4.654, 9.923], [8.674, 10.422, 10.436], [7.43, 6.788, 16.639], [9.605, 1.13, 12.464], [3.985, 4.706, 6.345], [5.219, 1.002, 12.756], [2.615, 0.255, 14.592], [5.349, 4.508, 5.42], [6.988, 3.467, 7.253], [9.091, 2.529, 10.366], [1.44, 0.162, 13.27], [10.188, 5.199, 8.658], [9.614, 4.097, 7.62], [1.744, 10.376, 15.908], [8.946, 6.193, 8.943], [3.477, 3.138, 6.584], [1.756, 6.941, 10.054], [4.702, 2.614, 8.666], [5.768, 2.473, 12.381], [6.286, 6.738, 12.598], [4.846, 3.857, 9.739], [4.295, 1.884, 7.281], [8.944, 2.619, 11.987], [2.595, 9.152, 6.236], [4.532, 5.652, 7.596], [8.241, 4.316, 5.287], [0.747, 9.041, 8.154], [3.422, 4.716, 9.8], [1.029, 5.941, 16.759], [7.271, 6.362, 11.302], [0.548, 5.072, 15.5], [8.18, 1.117, 6.249], [0.695, 7.567, 5.877], [9.844, 1.242, 8.258], [0.072, 10.287, 6.055], [0.232, 5.026, 5.406], [1.566, 9.352, 10.801], [2.716, 5.594, 5.82], [6.854, 4.629, 6.102], [5.634, 1.477, 6.469], [7.288, 1.22, 8.66], [7.363, 2.563, 12.21], [9.772, 1.103, 6.607], [8.861, 10.169, 12.031], [5.046, 8.304, 7.048], [3.22, 8.6, 8.778], [6.324, 4.642, 9.596], [7.314, 5.99, 9.723], [6.85, 6.189, 6.612], [1.747, 8.45, 9.424], [0.929, 5.877, 7.835], [10.278, 2.436, 5.809], [1.17, 9.167, 12.37], [7.044, 1.832, 7.164], [3.703, 9.695, 14.136], [3.119, 3.087, 20.7], [5.759, 1.211, 17.283], [1.87, 6.579, 22.286], [5.973, 4.834, 22.71], [8.22, 4.694, 15.281], [3.014, 10.071, 18.619], [0.723, 4.83, 22.713], [1.87, 3.082, 22.286], [4.268, 1.47, 18.945], [8.368, 3.081, 20.701], [9.622, 1.313, 18.948], [6.697, 3.041, 17.149], [9.782, 8.329, 21.182], [7.12, 3.082, 22.287], [4.653, 6.625, 17.318], [2.843, 3.01, 18.431], [0.726, 8.33, 22.707], [4.532, 8.334, 21.182], [5.647, 10.083, 20.897], [4.117, 4.746, 19.0], [5.502, 4.694, 17.415], [4.156, 3.149, 16.861], [0.725, 1.332, 22.709], [8.367, 6.585, 20.7], [10.038, 9.788, 17.224], [9.597, 8.305, 19.155], [5.776, 8.41, 17.283], [3.166, 4.835, 22.658], [8.444, 6.532, 18.543], [0.396, 6.578, 20.897], [7.124, 1.274, 18.847], [4.299, 8.375, 19.094], [1.749, 2.798, 16.656], [8.335, 10.054, 18.586], [7.165, 8.222, 18.761], [0.398, 3.082, 20.896], [3.117, 10.081, 20.699], [7.042, 10.082, 17.036], [9.783, 4.83, 21.183], [9.459, 2.822, 16.928], [7.024, 4.99, 18.676], [0.337, 1.259, 17.067], [1.756, 8.451, 18.485], [8.417, 1.335, 22.658], [1.869, 10.08, 22.284], [5.811, 9.772, 13.853], [1.757, 1.179, 18.567], [4.419, 10.031, 17.225], [9.783, 1.332, 21.183], [5.975, 1.332, 22.712], [7.119, 6.583, 22.285], [8.23, 3.086, 18.56], [3.167, 8.332, 22.657], [3.086, 6.74, 18.541], [3.167, 1.334, 22.652], [5.654, 8.374, 15.293], [8.414, 4.833, 22.655], [4.532, 4.833, 21.183], [9.49, 4.81, 19.058], [8.418, 8.332, 22.658], [8.367, 10.083, 20.701], [9.805, 3.642, 15.062], [5.646, 3.082, 20.898], [3.118, 6.582, 20.7], [5.976, 8.335, 22.709], [5.718, 0.921, 15.252], [0.394, 10.081, 20.896], [7.376, 6.696, 13.842], [4.535, 1.332, 21.181], [7.121, 10.082, 22.287], [5.646, 6.584, 20.895], [2.158, 7.016, 16.273], [3.702, 7.35, 14.441], [3.258, 4.424, 14.541], [3.221, 1.766, 14.65], [0.458, 8.482, 15.355], [1.744, 5.184, 18.032], [7.655, 9.958, 13.01], [10.416, 1.628, 14.941], [2.978, 3.103, 15.619], [5.722, 5.256, 15.408], [0.19, 1.082, 13.597], [2.679, 4.656, 13.214], [10.028, 9.109, 12.409], [4.827, 1.775, 14.325], [0.201, 8.435, 18.085], [4.916, 4.624, 14.145]]}, "structure_after_r2SCAN": {"cell_angstrom": [10.5, 10.5, 28.0], "elements": "Si O Si O Si O Si Si O O O Si O Si O O O Si O O O O Si O Si O O O O Si O O O O O O Si Si Si Si Si O O O O O Si O O O O O O O O O Si O O O Si Si O O O Si O Si O O Si Si O O Hf Hf O O Hf O Hf O O O O Hf Hf O Hf O Hf O O Hf O O O O O Hf O Hf O O O O Hf O O O O Hf O O Hf O O Hf Hf O O Hf O Hf Hf O Hf O O O Hf O O O Hf O O O O O O Hf Hf O O Ca O O Ca O O O Be O Be Be O Be Be Be", "tags": "0101000011111101111111011001100100101110100001111000001000010100110100101212211221211221122211122111212111112212111122111222121212212212221212221111111111111111", "positions_angstrom": [[3.743, 9.258, 7.385], [4.959, 3.181, 11.14], [0.996, 9.025, 6.543], [2.102, 5.127, 11.983], [5.669, 6.847, 7.551], [3.729, 0.395, 7.598], [1.188, 6.043, 6.224], [9.689, 3.949, 5.993], [5.683, 8.217, 12.386], [10.437, 6.972, 17.0], [9.765, 3.628, 12.858], [8.729, 1.223, 9.415], [1.756, 8.057, 13.263], [2.011, 5.359, 10.402], [6.398, 7.084, 8.976], [5.159, 5.749, 12.867], [5.491, 3.187, 13.702], [7.348, 5.983, 15.111], [0.585, 4.655, 9.913], [8.71, 10.41, 10.389], [7.56, 6.856, 16.473], [9.673, 1.154, 12.375], [3.985, 4.706, 6.345], [5.267, 1.019, 12.627], [2.719, 0.274, 14.456], [5.349, 4.508, 5.42], [6.988, 3.467, 7.253], [9.13, 2.55, 10.288], [1.526, 0.177, 13.158], [10.188, 5.199, 8.658], [9.614, 4.097, 7.62], [1.878, 10.396, 15.783], [8.946, 6.193, 8.943], [3.477, 3.138, 6.584], [1.743, 6.952, 10.049], [4.702, 2.614, 8.666], [5.822, 2.488, 12.281], [6.372, 6.768, 12.49], [4.844, 3.889, 9.704], [4.295, 1.884, 7.281], [8.993, 2.636, 11.902], [2.595, 9.152, 6.236], [4.532, 5.652, 7.596], [8.241, 4.316, 5.287], [0.747, 9.041, 8.154], [3.41, 4.733, 9.759], [1.19, 5.964, 16.549], [7.367, 6.337, 11.238], [0.73, 5.096, 15.276], [8.18, 1.117, 6.249], [0.695, 7.567, 5.877], [9.844, 1.242, 8.258], [0.072, 10.287, 6.055], [0.232, 5.026, 5.406], [1.59, 9.402, 10.731], [2.716, 5.594, 5.82], [6.854, 4.629, 6.102], [5.634, 1.477, 6.469], [7.288, 1.22, 8.66], [7.413, 2.552, 12.091], [9.772, 1.103, 6.607], [8.933, 10.186, 11.979], [5.046, 8.304, 7.048], [3.22, 8.6, 8.778], [6.329, 4.648, 9.537], [7.339, 5.979, 9.672], [6.85, 6.189, 6.612], [1.746, 8.45, 9.406], [0.929, 5.877, 7.835], [10.278, 2.436, 5.809], [1.238, 9.188, 12.297], [7.044, 1.832, 7.164], [3.783, 9.705, 13.975], [3.287, 3.095, 20.497], [5.904, 1.217, 17.122], [2.038, 6.587, 22.083], [6.141, 4.842, 22.507], [8.396, 4.777, 15.164], [3.152, 10.078, 18.421], [0.891, 4.838, 22.51], [2.038, 3.09, 22.083], [4.429, 1.473, 18.76], [8.536, 3.089, 20.498], [9.782, 1.327, 18.754], [6.842, 3.043, 16.976], [9.95, 8.338, 20.979], [7.288, 3.09, 22.084], [4.799, 6.622, 17.143], [3.0, 3.012, 18.261], [0.894, 8.338, 22.504], [4.7, 8.342, 20.979], [5.815, 10.091, 20.694], [4.265, 4.747, 18.812], [5.645, 4.691, 17.239], [4.305, 3.137, 16.686], [0.893, 1.34, 22.506], [8.535, 6.593, 20.497], [10.184, 9.794, 17.042], [9.759, 8.304, 18.954], [5.917, 8.418, 17.124], [3.334, 4.843, 22.455], [8.602, 6.547, 18.349], [0.564, 6.586, 20.694], [7.285, 1.271, 18.661], [4.453, 8.388, 18.887], [1.88, 2.828, 16.504], [8.486, 10.052, 18.387], [7.317, 8.24, 18.597], [0.566, 3.09, 20.693], [3.284, 10.089, 20.496], [7.185, 10.078, 16.847], [9.951, 4.838, 20.98], [9.598, 2.845, 16.758], [7.176, 5.008, 18.477], [0.483, 1.28, 16.912], [1.904, 8.459, 18.292], [8.585, 1.343, 22.455], [2.037, 10.088, 22.08], [5.874, 9.785, 13.724], [1.913, 1.193, 18.398], [4.558, 10.044, 17.037], [9.951, 1.34, 20.98], [6.142, 1.34, 22.509], [7.286, 6.591, 22.082], [8.37, 3.104, 18.37], [3.335, 8.34, 22.454], [3.238, 6.747, 18.355], [3.335, 1.342, 22.448], [5.731, 8.371, 15.13], [8.582, 4.841, 22.452], [4.7, 4.841, 20.98], [9.645, 4.827, 18.851], [8.586, 8.34, 22.455], [8.535, 10.092, 20.498], [9.946, 3.678, 14.928], [5.814, 3.09, 20.695], [3.285, 6.59, 20.497], [6.143, 8.343, 22.506], [5.829, 0.924, 15.099], [0.562, 10.089, 20.694], [7.485, 6.748, 13.709], [4.703, 1.34, 20.978], [7.289, 10.09, 22.084], [5.814, 6.592, 20.692], [2.306, 7.048, 16.074], [3.796, 7.361, 14.272], [3.392, 4.441, 14.459], [3.326, 1.781, 14.505], [0.55, 8.504, 15.216], [1.897, 5.21, 17.823], [7.734, 9.997, 12.958], [10.576, 1.68, 14.789], [3.116, 3.115, 15.483], [5.876, 5.265, 15.256], [0.296, 1.111, 13.459], [2.67, 4.688, 13.213], [10.097, 9.134, 12.375], [4.921, 1.777, 14.199], [0.358, 8.446, 17.895], [5.015, 4.644, 14.021]]}, "run_times": ["melt and quench of 2 cells with the learned potential PET-MAD, 64 runs (160 atoms): 3,147 to 11,234 s each on 4 vCPUs (AMD EPYC, Intel Xeon).", "r²SCAN relaxation, 128 runs (160 atoms): 100 to 1,109 s each on 16 vCPUs (AMD EPYC, Intel Xeon).", "HSE06 single point, 4 runs (160 atoms): 388 to 697 s each on 16 vCPUs (AMD EPYC, Intel Xeon)."]}